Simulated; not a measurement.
{"subject": "A step of wet etching: the Si–N bond of Si(CH₃)(OH)₂–NHSiH₃, attacked in water by H₃O⁺ (hydrolysis), with 3 further water molecules", "context": "The cluster is a free molecule that stands for one site of SiCN, with no lattice to hold it. The etchant is met in acid baths. Clusters and etchants are crossed systematically, so this needn't be a workable etch, and one step's rate isn't a film's etch rate.", "cluster_smiles": "C[Si:1](O)(O)[NH:2][SiH3]", "etchant_smiles": "[OH3+:3]", "numbered_atoms": "1 is the centre, 2 leaves it, and 3 or an atom like it attacks. Protons on N, O, S and halogens are free to move, so the names are of the starting forms.", "total_charge": 1, "method": {"search": "A learned potential (OrbMol-v2), with a correction for the solvent that we fitted to DFT, searched at random for the complexes, intermediates and saddles, with protons passing directly or by way of the other molecules. It kept only paths on which the named etchant breaks the named bond, though a water may bind the centre too, and which leave the cluster's other bonds whole. So an attack by another of the molecules, on another bond or on a capping group may be faster. Most of that search ran on a quicker network that we taught to copy the potential, which then refined the lowest. All structures are closed shells, so no path by way of radicals, or of the solid's own electrons and holes, was searched.", "structures_and_vibrations": "B3LYP-D4 in PySCF, in a C-PCM continuum of water with SMD's radii (but at least 2 Å for metals), then converged the lowest candidates, followed each saddle downhill to both its ends by relaxations in short steps, and gave the vibrations, by differences of its forces. Its basis is def2-SVP on H to F, and def2-TZVP on heavier atoms without the main groups' f functions, with diffuse functions on N, chalcogens and halogens. Every structure, vibration and energy here is from DFT or beyond. ", "energies": "Final energies are single points by PySCF, in the def2-TZVPD basis with density fitting, in SMD's continuum of water at 25 °C, with SMD18's radii for Br and I and at least 2 Å for each metal. Elements past Kr have def2's scalar-relativistic core potentials, and there is no other relativity, no spin–orbit coupling and no counterpoise correction. The second continuum is C-PCM, with 1.2 times the van der Waals radii (1.32 Å for H, and at least 2.4 Å for metals) and no surface tensions. The values in a vacuum are on the same structures. There most ions with two or more negative charges don't bind their last electrons, which only the basis holds in. CCSD(T) is a composite estimate of its basis limit in a vacuum, with ωB97M-V's solvation energy added: Hartree–Fock in quadruple zeta, MP2's correlation extrapolated from triple and quadruple zeta (both by PySCF), and Psi4's DLPNO-CCSD(T) less its local MP2 in triple zeta, with its normal cut-offs, but for a tight one on pairs and looser ones on triples. The bases are jun-cc-pV(n+d)Z for H, B to F and Al to Cl, cc-pwCVnZ for the d block, and aug-cc-pwCVnZ less its highest diffuse shell for the heavier p block, with core potentials from Cu on. The d block's outer cores and the heavier p block's d shells are correlated, and other cores are frozen. On 14 small reactions of ours, the local approximation was 0.014 eV (0.6% of their mean size) from canonical CCSD(T) on average, and at most 0.04 eV (3%), and bound every complex a little too weakly.", "charges_and_bond_orders": "Charges, Wiberg's bond orders (both in intrinsic atomic orbitals) and frontier levels are ωB97M-V's in SMD. Atoms are numbered by their lines in that point's own structure, and angles are in degrees.", "free_energies": "A free energy adds to each method's energy the zero-point and thermal terms of a rigid rotor and harmonic oscillator, with Grimme's free-rotor entropy for soft modes, at 1 mol/L. Each state is the lowest arrangement that was found for it, with no symmetry number or entropy of conformers, so values are for one bond. Changes of conformer and of hydrogen bonds, the moves of protons away from an intermediate's centre or within the reactants' and products' complexes, and a metal's uptake of water are all taken to be fast.", "barriers_and_rates": "The barrier is the largest rise in free energy along the path, from the separate reactants, their complex, or any intermediate that is reached before that rise's top. B3LYP-D4, with estimated thermal terms, judges which minima off the path are so reached. But where such a minimum seemed deep enough to raise the barrier, and its way in lay within about 30 kJ/mol of that top, ωB97M-V at 25 °C settles it for all methods. Every method's barrier is along the path that is lowest by ωB97M-V, which needn't be its own lowest. Rates are Eyring's, with no tunnelling or recrossing. The continuum is that of pure water at 25 °C at every temperature, which is a rough stand-in for a hot or concentrated bath, and its own entropy is counted in the energy. Bringing molecules together costs a gas's entropy here, so a barrier from the separate reactants probably grows too fast with temperature, by roughly 15 kJ/mol in 100 K, and these rates give no reliable activation energy."}, "known_errors": "These calculations missed their check against measurements, in every method. On 31 measured rates of molecules in water, ωB97M-V's barriers are 13 kJ/mol (17%) off on average, which is over a hundredfold in rate. It orders 49 of 53 clearly different pairs of molecules' rates rightly, but its differences are about as far off as the measured ones are large. Against 19 etch rates of Si, Ge and their compounds, each taken as one site's barrier, it's 27 kJ/mol (30%) off, and orders only 16 of 21 clear pairs rightly, so it doesn't predict selectivities. Its 22 activation energies are 30 kJ/mol (51%) too low on average. No molecule tested an oxidation, fluoride's attack on Si, or any bond of Si or Ge but Si–O, and nothing tested HfO₂, ZrO₂, a low-k film or any III–V compound but AlN. For Si–N bonds, ωB97M-V's barriers are 38 kJ/mol (40%) too low on average against six etch rates of silicon nitride, and they wrongly make it faster than silica in dilute HF. Water's own path also runs in such a bath, so a barrier above water's doesn't mean that this etchant slows the step. In our own tests, three new searches in place of the one, with an earlier and less thorough way of following them up, moved 102 barriers by 4 kJ/mol (6%) on average, 13 of them by over 10, and by at most 26. Converging and vibrating the structures again in a triple-zeta basis on every atom moved 21 smaller cases' barriers by 1.2 kJ/mol (1.4%) on average, and by at most 4. The forces leave out the grid's response. Adding it, on a finer grid, moved 34 structures' free energies by 0.3 kJ/mol on average (0.4% of a typical barrier), and by at most 3.", "separate_reactants": {"about": "The zero of every level is the cluster alone at 1 mol/L, and the etchant together with its waters at 1 mol/L, each in the continuum.", "cluster": {"centre": "Si2", "centre's_charge": 1.8, "centre's_neighbours": [{"atoms": "Si2–N5", "group": "NH(Si), which leaves", "length_ang": 1.716, "bond_order": 0.78, "charge": -1.21, "hydrogen_bonds_accepted": 0}, {"atoms": "Si2–C1", "group": "CH₃", "length_ang": 1.847, "bond_order": 0.8, "charge": -0.94, "angle_from_the_leaving_atom": 115}, {"atoms": "Si2–O3", "group": "OH", "length_ang": 1.658, "bond_order": 0.73, "charge": -0.91, "hydrogen_bonds_accepted": 0, "angle_from_the_leaving_atom": 102}, {"atoms": "Si2–O4", "group": "OH", "length_ang": 1.66, "bond_order": 0.74, "charge": -0.91, "hydrogen_bonds_accepted": 0, "angle_from_the_leaving_atom": 112}], "highest_filled_eV": -9.726, "lowest_empty_eV": 0.77, "imaginary_modes_counted_as_real_per_cm": ["8i"]}, "etchant_with_its_waters": {"molecules": "H₃O⁺ + 3 H₂O", "highest_filled_eV": -12.24, "imaginary_modes_counted_as_real_per_cm": ["30i"]}}, "mechanism": "associative: the centre takes a new group, and the bond breaks afterwards", "lowest_path_found": [{"point": "the reactants' complex", "molecules": "Si₂CH₁₀NO₂⁺ + 4 H₂O", "free_energy_at_25_C_kJ_per_mol": {"ωB97M-V": 21.0, "PBE0-D3(BJ)": 15.0, "r²SCAN-D4": 17.4, "LC-ωPBE-D3(BJ)": 22.0, "ωB97M-V in C-PCM": 14.5}, "energy_without_thermal_terms_by_ωB97M-V_kJ_per_mol": -58.9, "centre": "Si2", "centre's_charge": 1.8, "centre's_neighbours": [{"atoms": "Si2–N5", "group": "NH₂(Si), which leaves", "length_ang": 1.86, "bond_order": 0.53, "charge": -0.97, "hydrogen_bonds_accepted": 0}, {"atoms": "Si2–C1", "group": "CH₃", "length_ang": 1.831, "bond_order": 0.86, "charge": -0.92, "angle_from_the_leaving_atom": 108}, {"atoms": "Si2–O3", "group": "OH", "length_ang": 1.624, "bond_order": 0.81, "charge": -0.92, "hydrogen_bonds_accepted": 0, "angle_from_the_leaving_atom": 103}, {"atoms": "Si2–O4", "group": "OH", "length_ang": 1.619, "bond_order": 0.84, "charge": -0.92, "hydrogen_bonds_accepted": 0, "angle_from_the_leaving_atom": 105}]}, {"point": "saddle 1", "what": "Between the two ends of its descents, Si2–O8 forms.", "unstable_mode_per_cm": "76i", "that_mode_mostly_changes": ["Si2–O8"], "free_energy_at_25_C_kJ_per_mol": {"ωB97M-V": 39.7, "PBE0-D3(BJ)": 43.9, "r²SCAN-D4": 42.0, "LC-ωPBE-D3(BJ)": 44.2, "ωB97M-V in C-PCM": 34.6}, "energy_without_thermal_terms_by_ωB97M-V_kJ_per_mol": -39.4, "centre": "Si2", "centre's_charge": 1.76, "centre's_neighbours": [{"atoms": "Si2–N5", "group": "NH₂(Si), which leaves", "length_ang": 1.872, "bond_order": 0.53, "charge": -0.95, "hydrogen_bonds_accepted": 0}, {"atoms": "Si2–C1", "group": "CH₃", "length_ang": 1.844, "bond_order": 0.84, "charge": -0.92, "angle_from_the_leaving_atom": 105}, {"atoms": "Si2–O3", "group": "OH", "length_ang": 1.641, "bond_order": 0.79, "charge": -0.89, "hydrogen_bonds_accepted": 0, "angle_from_the_leaving_atom": 94}, {"atoms": "Si2–O4", "group": "OH", "length_ang": 1.656, "bond_order": 0.73, "charge": -0.87, "hydrogen_bonds_accepted": 1, "angle_from_the_leaving_atom": 93}, {"atoms": "Si2–O8", "group": "OH₂", "length_ang": 2.405, "bond_order": 0.18, "charge": -0.75, "hydrogen_bonds_accepted": 0, "angle_from_the_leaving_atom": 170}]}, {"point": "intermediate 1", "what": "an adduct", "molecules": "Si₂CH₁₂NO₃⁺ + 3 H₂O", "free_energy_at_25_C_kJ_per_mol": {"ωB97M-V": 24.5, "PBE0-D3(BJ)": 29.1, "r²SCAN-D4": 25.5, "LC-ωPBE-D3(BJ)": 28.5, "ωB97M-V in C-PCM": 21.4}, "energy_without_thermal_terms_by_ωB97M-V_kJ_per_mol": -55.9, "centre": "Si2", "centre's_charge": 1.75, "centre's_neighbours": [{"atoms": "Si2–N5", "group": "NH₂(Si), which leaves", "length_ang": 1.985, "bond_order": 0.42, "charge": -0.93, "hydrogen_bonds_accepted": 0}, {"atoms": "Si2–C1", "group": "CH₃", "length_ang": 1.862, "bond_order": 0.8, "charge": -0.93, "angle_from_the_leaving_atom": 93}, {"atoms": "Si2–O3", "group": "OH", "length_ang": 1.665, "bond_order": 0.73, "charge": -0.91, "hydrogen_bonds_accepted": 0, "angle_from_the_leaving_atom": 87}, {"atoms": "Si2–O4", "group": "OH", "length_ang": 1.653, "bond_order": 0.75, "charge": -0.91, "hydrogen_bonds_accepted": 0, "angle_from_the_leaving_atom": 87}, {"atoms": "Si2–O10", "group": "OH₂", "length_ang": 1.947, "bond_order": 0.39, "charge": -0.71, "hydrogen_bonds_accepted": 0, "angle_from_the_leaving_atom": 174}], "imaginary_modes_counted_as_real_per_cm": ["16i"]}, {"point": "saddle 2", "what": "Between the two ends of its descents, Si2–N5 breaks and H25 moves from O9 to O10.", "unstable_mode_per_cm": "443i", "that_mode_mostly_changes": ["O9–H25", "O10–H25"], "free_energy_at_25_C_kJ_per_mol": {"ωB97M-V": 40.7, "PBE0-D3(BJ)": 38.5, "r²SCAN-D4": 32.8, "LC-ωPBE-D3(BJ)": 41.4, "ωB97M-V in C-PCM": 38.9}, "energy_without_thermal_terms_by_ωB97M-V_kJ_per_mol": -37.2, "centre": "Si2", "centre's_charge": 1.76, "centre's_neighbours": [{"atoms": "Si2–N5", "group": "NH₂(Si), which leaves", "length_ang": 2.111, "bond_order": 0.35, "charge": -0.94, "hydrogen_bonds_accepted": 0}, {"atoms": "Si2–C1", "group": "CH₃", "length_ang": 1.865, "bond_order": 0.8, "charge": -0.92, "angle_from_the_leaving_atom": 89}, {"atoms": "Si2–O3", "group": "OH", "length_ang": 1.683, "bond_order": 0.69, "charge": -0.87, "hydrogen_bonds_accepted": 1, "angle_from_the_leaving_atom": 89}, {"atoms": "Si2–O4", "group": "OH", "length_ang": 1.659, "bond_order": 0.74, "charge": -0.9, "hydrogen_bonds_accepted": 0, "angle_from_the_leaving_atom": 82}, {"atoms": "Si2–O9", "group": "OH", "length_ang": 1.805, "bond_order": 0.51, "charge": -0.79, "hydrogen_bonds_accepted": 1, "angle_from_the_leaving_atom": 174}], "other_changing_bonds": [{"atoms": "O9–H25", "length_ang": 1.256, "bond_order": 0.38}, {"atoms": "O10–H25", "length_ang": 1.166, "bond_order": 0.46}]}, {"point": "the products' complex", "molecules": "SiCH₆O₃ + SiH₆N⁺ + 3 H₂O", "free_energy_at_25_C_kJ_per_mol": {"ωB97M-V": -31.3, "PBE0-D3(BJ)": -33.8, "r²SCAN-D4": -33.8, "LC-ωPBE-D3(BJ)": -27.4, "ωB97M-V in C-PCM": -41.0}, "energy_without_thermal_terms_by_ωB97M-V_kJ_per_mol": -105.5, "centre": "Si2", "centre's_charge": 1.83, "centre's_neighbours": [{"atoms": "Si2–N5", "group": "NH₃(Si), which leaves", "length_ang": 3.722, "bond_order": 0, "charge": -0.79, "hydrogen_bonds_accepted": 0}, {"atoms": "Si2–C1", "group": "CH₃", "length_ang": 1.841, "bond_order": 0.81, "charge": -0.94}, {"atoms": "Si2–O3", "group": "OH", "length_ang": 1.637, "bond_order": 0.78, "charge": -0.94, "hydrogen_bonds_accepted": 0}, {"atoms": "Si2–O4", "group": "OH", "length_ang": 1.643, "bond_order": 0.77, "charge": -0.94, "hydrogen_bonds_accepted": 0}, {"atoms": "Si2–O10", "group": "OH", "length_ang": 1.673, "bond_order": 0.69, "charge": -0.9, "hydrogen_bonds_accepted": 1}], "imaginary_modes_counted_as_real_per_cm": ["12i"]}], "barrier": {"at_25_C_kJ_per_mol": {"ωB97M-V": 40.7, "PBE0-D3(BJ)": 43.9, "r²SCAN-D4": 42.0, "LC-ωPBE-D3(BJ)": 44.2, "ωB97M-V in C-PCM": 38.9}, "range_over_the_methods_kJ_per_mol": 5.3, "that_range_as_percent_of_ωB97M-V's_barrier": 13, "by_ωB97M-V_it_runs": "from the separate reactants to saddle 2", "its_parts_by_ωB97M-V_kJ_per_mol": {"energy_in_a_vacuum": -84.5, "the_continuum": 47.3, "zero_point_energy": 14.4, "thermal_enthalpy": -7.6, "minus_T_times_entropy": 71.1}, "the_same_rise_by_the_structures'_B3LYP-D4_kJ_per_mol": 51.9}, "rates": [{"celsius": 25, "barrier_by_ωB97M-V_kJ_per_mol": 40.7, "log10_of_the_rate_per_second_with_1_mol_per_L_of_etchant": {"ωB97M-V": 5.7, "PBE0-D3(BJ)": 5.1, "r²SCAN-D4": 5.4, "LC-ωPBE-D3(BJ)": 5.0, "ωB97M-V in C-PCM": 6.0}, "log10_of_the_dilute_rate_constant_from_the_separate_reactants_by_ωB97M-V_L_per_mol_s": 5.7}, {"celsius": 80, "barrier_by_ωB97M-V_kJ_per_mol": 53.3, "log10_of_the_rate_per_second_with_1_mol_per_L_of_etchant": {"ωB97M-V": 5.0, "PBE0-D3(BJ)": 4.7, "r²SCAN-D4": 5.0, "LC-ωPBE-D3(BJ)": 4.6, "ωB97M-V in C-PCM": 5.3}}, {"celsius": 160, "barrier_by_ωB97M-V_kJ_per_mol": 71.4, "log10_of_the_rate_per_second_with_1_mol_per_L_of_etchant": {"ωB97M-V": 4.3, "PBE0-D3(BJ)": 4.3, "r²SCAN-D4": 4.5, "LC-ωPBE-D3(BJ)": 4.2, "ωB97M-V in C-PCM": 4.6}}], "net_reaction": {"about": "That bond's reaction with the neutral reagent, between separate molecules in the continuum with no explicit water, each at 1 mol/L but for water, which is pure. Against eight measured equilibria, ωB97M-V's net reactions are 28 kJ/mol (109%) too favourable for the four in which HF replaces a borate's OH, and 6 (47%) off on average for the rest.", "smiles": "C[Si](O)(O)N[SiH3] + O >> C[Si](O)(O)O + N[SiH3]", "free_energy_at_25_C_kJ_per_mol": {"ωB97M-V": -37.6, "PBE0-D3(BJ)": -35.1, "r²SCAN-D4": -40.4, "LC-ωPBE-D3(BJ)": -33.7, "CCSD(T)": -36.2, "ωB97M-V in C-PCM": -41.1}, "energy_without_thermal_terms_by_ωB97M-V_kJ_per_mol": -25.1}, "other_saddles_or_held_points": {"about": "These are the structures' own B3LYP-D4 energies, with no thermal terms, above the reactants' complex. None is on the paths above.", "list": [{"between": ["the products' complex", "an adduct"], "is_a_saddle": true, "energy_kJ_per_mol": 43.5, "changing_bonds_ang": ["Si–N 2.30"]}]}, "starts_in_the_search": 10672, "series": ["Si(OH)₂R–NHSiH₃, in which what changes is the group R on the centre", "Si(CH₃)(OH)₂–NHSiH₃ with each etchant"], "structures_ang": {"the separate cluster": ["C -0.008 -0.549 2.143", "Si 0.574 -0.243 0.418", "O 1.085 1.316 0.178", "O 1.817 -1.319 0.195", "N -0.629 -0.401 -0.797", "Si -1.190 0.758 -1.954", "H 0.818 -0.447 2.865", "H -0.801 0.164 2.418", "H -0.417 -1.569 2.237", "H 1.729 1.692 0.794", "H 2.208 -1.370 -0.691", "H -1.064 -1.321 -0.870", "H -2.268 0.112 -2.743", "H -0.120 1.199 -2.888", "H -1.734 1.979 -1.305"], "the reactants' complex": ["C -2.743 -0.044 -1.943", "Si -1.154 0.052 -1.039", "O -1.090 1.352 -0.066", "O 0.101 -0.160 -2.039", "N -1.073 -1.374 0.152", "Si -2.141 -1.339 1.641", "O 2.882 2.394 -0.160", "O 2.616 -0.101 -1.159", "O 0.973 1.501 1.633", "O 1.552 -1.126 1.120", "H -2.819 -0.999 -2.487", "H -2.807 0.777 -2.675", "H -3.597 0.038 -1.254", "H -0.344 1.475 0.584", "H 1.053 -0.137 -1.738", "H -1.228 -2.251 -0.370", "H -2.127 -2.709 2.188", "H -1.521 -0.363 2.553", "H -3.483 -0.927 1.194", "H -0.076 -1.437 0.492", "H 2.207 2.227 0.539", "H 2.494 3.076 -0.729", "H 3.335 -0.387 -1.742", "H 2.818 0.835 -0.888", "H 1.225 0.547 1.683", "H 0.810 1.792 2.543", "H 2.031 -1.792 1.636", "H 2.108 -0.920 0.330"], "saddle 1": ["C 2.695 -0.580 0.080", "Si 0.895 -0.260 -0.154", "O 0.273 -0.309 -1.673", "O 0.100 0.634 0.991", "N 0.061 -1.850 0.377", "Si 0.030 -2.251 2.155", "O -0.778 2.984 -1.660", "O 1.576 1.961 -0.774", "O -2.396 1.282 -0.091", "O -2.659 -1.500 -0.335", "H 3.057 -0.085 0.995", "H 2.893 -1.660 0.171", "H 3.272 -0.193 -0.772", "H 0.525 0.394 -2.288", "H 0.470 1.509 1.187", "H -0.940 -1.795 0.047", "H 1.312 -1.803 2.730", "H -0.126 -3.716 2.249", "H -1.125 -1.538 2.727", "H -1.622 1.114 0.490", "H -1.438 2.468 -1.143", "H -0.971 3.913 -1.462", "H 0.783 2.440 -1.136", "H 2.267 2.033 -1.450", "H 0.467 -2.633 -0.155", "H -3.058 1.712 0.473", "H -2.706 -0.517 -0.329", "H -2.856 -1.756 -1.249"], "intermediate 1": ["C 0.175 -2.069 1.193", "Si 0.644 -0.720 -0.001", "O 1.339 -1.092 -1.467", "O 0.440 0.866 0.422", "N 2.489 -0.576 0.717", "Si 3.413 0.919 0.286", "O -3.184 -0.285 0.739", "O -1.592 1.185 -2.538", "O -1.991 2.132 0.017", "O -1.095 -0.799 -0.874", "H -0.874 -2.384 1.106", "H 0.352 -1.736 2.229", "H 0.813 -2.952 1.021", "H 0.740 -1.329 -2.189", "H -0.417 1.324 0.264", "H 3.005 -1.414 0.424", "H 4.851 0.573 0.355", "H 3.050 1.327 -1.082", "H 3.083 1.949 1.289", "H -2.212 2.947 0.491", "H -4.064 -0.556 0.432", "H -3.126 -0.590 1.659", "H -1.755 1.780 -1.772", "H -0.804 1.540 -2.978", "H 2.434 -0.647 1.741", "H -2.585 1.433 0.370", "H -1.880 -0.721 -0.265", "H -1.248 -0.106 -1.590"], "saddle 2": ["C -2.764 0.722 -0.406", "Si -1.033 0.099 -0.100", "O -0.845 -1.473 0.470", "O 0.322 0.904 -0.617", "N -1.005 -0.646 -2.075", "Si 0.616 -1.067 -2.726", "O 1.487 -1.982 1.882", "O 2.278 2.216 0.971", "O -0.871 0.764 1.571", "O 1.236 0.494 2.728", "H -3.260 1.050 0.520", "H -2.729 1.584 -1.093", "H -3.388 -0.051 -0.880", "H -1.039 -2.215 -0.119", "H 0.875 1.414 0.010", "H -1.666 -1.427 -2.162", "H 0.425 -2.061 -3.810", "H 1.420 -1.672 -1.647", "H 1.235 0.153 -3.274", "H -1.418 0.100 -2.648", "H 2.206 -2.140 1.251", "H 0.672 -1.905 1.331", "H 3.156 2.115 0.571", "H 2.212 3.155 1.210", "H 0.195 0.627 2.220", "H -1.618 0.578 2.161", "H 1.809 1.107 2.192", "H 1.493 -0.446 2.469"], "the products' complex": ["C -3.248 1.499 -1.983", "Si -1.785 0.826 -1.091", "O -2.265 -0.371 -0.083", "O -1.037 2.062 -0.309", "N 1.430 -0.955 -0.502", "Si 2.878 -1.898 -1.068", "O 0.489 0.261 3.275", "O -0.440 -1.636 1.503", "O 1.326 1.474 0.946", "O -0.688 0.097 -2.123", "H -2.938 2.251 -2.726", "H -3.946 1.981 -1.280", "H -3.787 0.695 -2.509", "H -1.619 -0.838 0.504", "H -0.175 1.895 0.148", "H 1.663 -0.046 -0.040", "H 3.567 -1.040 -2.049", "H 3.693 -2.154 0.133", "H 2.349 -3.136 -1.670", "H 1.098 1.134 1.844", "H -0.175 0.745 3.793", "H 1.160 -0.015 3.920", "H -0.698 -2.472 1.919", "H -0.149 -1.040 2.234", "H 0.849 -1.454 0.209", "H 1.974 2.182 1.081", "H -0.289 0.653 -2.811", "H 0.764 -0.701 -1.265"]}, "run_times": ["search by a learned potential (OrbMol-v2) plus a model of solvation (28 atoms): 591 s on 32 vCPUs (AMD EPYC).", "convergence of saddles, with the descents to their ends, by B3LYP-D4 in C-PCM water, in PySCF, 4 runs (28 atoms): 563 to 1,093 s each on 8 vCPUs (AMD EPYC).", "relaxation of the lowest candidates by B3LYP-D4 in C-PCM water, in PySCF, 3 runs (28 atoms): 301 to 369 s each on 8 vCPUs (AMD EPYC).", "vibrations by B3LYP-D4 in C-PCM water, in PySCF, 6 runs (15 to 28 atoms): 146 to 932 s each on 16 vCPUs (AMD EPYC, Intel Xeon).", "search by a learned potential (OrbMol-v2) plus a model of solvation, 3 runs (11 to 15 atoms): 84 to 310 s each on 16 vCPUs (AMD EPYC).", "relaxation of the lowest candidates by B3LYP-D4 in C-PCM water, in PySCF, 5 runs (3 to 15 atoms): 17 to 168 s each on 4 vCPUs (AMD EPYC).", "vibrations by B3LYP-D4 in C-PCM water, in PySCF, 4 runs (3 to 13 atoms): 7 to 157 s each on 4 vCPUs (AMD EPYC, Intel Xeon).", "search by a learned potential (OrbMol-v2) plus a model of solvation, 2 runs (3 to 7 atoms): 10 to 22 s each on 4 vCPUs (AMD EPYC).", "def2-TZVPD single points in PySCF, in four functionals in SMD water, and in ωB97M-V also in C-PCM and a vacuum, 10 runs (3 to 28 atoms): 18 to 901 s each on 4 vCPUs (AMD EPYC)."]}